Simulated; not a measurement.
{"formula": "NaTiVS4", "space_group": "Cm", "property": "band gap and magnetic moments under pressure", "method": {"name": "r²SCAN, from cells of slightly less and more volume with the shape and atoms relaxed, at 0 K", "program": "dft", "known_error": "In our tests of r²SCAN on nine mostly stiff crystals without moments, the gap's dE/d ln V was on average 1.0 eV from the measured one and its dE/dP 7 meV per GPa, though a soft crystal's error per GPa can be many times that, and those tests say nothing of a magnet's slopes."}, "notes": ["The remaining notes are on the crystal's structure and ground state.", "r²SCAN can choose the wrong magnetic order, or give one to a crystal that really has none."], "caution": "The crystal's structure or ground state is in some doubt; see the notes after the results.", "values": {"gap_slope_with_pressure_meV_per_GPa": -37.3, "gap_slope_with_log_volume_eV": 1.5, "least_direct_gap_slope_with_log_volume_eV": 1.26, "log_moment_slope_with_log_volume": 0.11, "hydrostatic_bulk_modulus_GPa": 40.2}, "structure": {"cell": {"a": 13.978, "b": 3.451, "c": 5.938, "beta": 97.57}, "sites": [["Na", "2a", 0, 0, 0], ["Ti", "2a", 0.2491, 0, 0.4098], ["V", "2a", 0.7486, 0, 0.8874], ["S", "2a", 0.1455, 0, 0.6972], ["S", "2a", 0.3476, 0, 0.0881], ["S", "2a", 0.6497, 0, 0.1989], ["S", "2a", 0.8522, 0, 0.5882]], "relaxed_in": "r²SCAN", "starting_structure": "a calculated one from the Materials Project"}, "ground_state": {"method": "r²SCAN", "program": "dft", "energy_above_hull_meV_per_atom": 0, "band_gap_eV": 0.23, "magnetic_order": "antiferromagnetic"}, "notes_on_the_results": {"notes": ["With 1% less and more volume (steps of 0.01 in ln V), and the shape and atoms relaxed, in the same magnetic order, the pressure changes by +0.41 and −0.39 GPa, which is a bulk modulus of 40.2 GPa. Each 1% of volume changes a by 0.55%, b by 0.21% and c by 0.22%, and the angles too.", "The r²SCAN gap changes by −15 meV when squeezed and by +15 meV when stretched, so dE/d ln V is 1.50 eV and dE/dP is −37.3 meV per GPa.", "The least direct gap changes by −13 meV when squeezed and by +13 meV when stretched, so its dE/d ln V is 1.26 eV and its dE/dP is −31.3 meV per GPa.", "The integral of the spin density's size, which is 0.32 μB per atom, changes by −0.11% when squeezed and by +0.11% when stretched, so d ln m/d ln V is 0.11.", "The remaining notes are on the crystal's structure and ground state.", "Calculated moments can open a gap as narrow as this crystal's in one that is really a metal, as r²SCAN's do in TaSe₂, though a real gap may also be wider."]}, "run_times": {"this_property": ["r²SCAN relaxation in a fixed cell, 7 runs (14 atoms, 180 k-points, spin-polarised): from 23 s (4 steps) to 62 s (5 steps) on 16 vCPUs, summing to 5.1 min.", "r²SCAN single point with band energies, 3 runs (14 atoms, 180 k-points, spin-polarised): from 20 s (bands at 132 k-points) to 50 s (bands at 158 k-points) on 16 vCPUs, summing to 92 s.", "Together these used 1.8 vCPU-hours."]}}